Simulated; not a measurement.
{"formula": "FeSi2", "space_group": "Cmce", "property": "sound speeds, the Debye temperature, and rough estimates of the thermal conductivity", "method": {"name": "Christoffel's equation for sound, starting from the crystal as relaxed in r²SCAN+D3", "program": "dft", "run_in": "r²SCAN+D3", "by_quantity": ["Debye temperature, longitudinal speed of sound, transverse speed of sound: r²SCAN+D3, from the elastic constants"], "in_general": "The elastic constants, from strained cells in the ground state's own method, give the speeds and the Debye temperature. Cahill's model gives the conductivity of a glass, and Slack's formula a rough one for the crystal, with no scattering calculated and the anharmonicity guessed from Poisson's ratio. In our test on 51 measured crystals, with r²SCAN's elastic constants, Slack's was typically off by a factor of 2.6, either way. The ground state's own program gives the stresses. Our own scripts fit the elastic constants to them, and apply the published formulas."}, "values": {"longitudinal_sound_speed_of_a_polycrystal_in_km/s": 8.9, "shear_sound_speed_of_a_polycrystal_in_km/s": 5.45, "Debye_mean_of_the_sound_speeds_in_km/s": 6.01, "highest_sound_speed_in_any_direction_in_km/s": 9.2, "lowest_sound_speed_in_any_direction_in_km/s": 5.29, "acoustic_impedance_of_a_polycrystal_in_MRayl": 45.8, "Debye_temperature_from_the_elastic_constants_in_K": 781, "least_lattice_thermal_conductivity_at_300_K_by_Cahill's_model_in_W/(m_K)": 1.49, "lattice_thermal_conductivity_at_300_K_by_Slack's_formula_in_W/(m_K)": 32.5}, "structure": {"cell": {"a": 9.761, "b": 7.673, "c": 7.72}, "sites": [["Fe", "8d", 0.2164, 0, 0], ["Fe", "8f", 0, 0.1927, 0.1874], ["Si", "16g", 0.1267, 0.0448, 0.7267], ["Si", "16g", 0.1283, 0.2263, 0.4501]], "relaxed_in": "r²SCAN+D3", "starting_structure": "a measured one from the Crystallography Open Database"}, "notes_on_the_results": {"notes": ["Sound, from the elastic constants by the DFT code's r²SCAN+D3: in a polycrystal 8.90 km/s lengthwise and 5.45 in shear, from a bulk modulus of 204 GPa, a shear modulus of 153 GPa and a density of 5.15 g/cm³. Its acoustic impedance is 45.8 MRayl.", "The three waves' speeds in km/s are 8.61, 5.36 and 5.29 along a; 9.17, 5.57 and 5.36 along b; 9.10, 5.57 and 5.29 along c. Over all directions they range from 5.29 to 9.20.", "Debye temperature: 781 K, from a mean speed of 6.01 km/s, which is over the single crystal's directions and weights the slowest waves most.", "Cahill's model gives 1.49 W/(m K) at 300 K for the conductivity that its lattice would have as a glass, which is roughly the least that it could have.", "Slack's formula gives 32 W/(m K) at 300 K, for 24 atoms in the primitive cell and a Grüneisen parameter of 1.29, which is only guessed from Poisson's ratio, 0.20. No scattering of phonons was calculated."]}, "run_times": {"this_calculation": ["r²SCAN+D3 relaxation in a fixed cell for the elastic constants, 6 runs (24 atoms, 192 k-points, 4 steps): 23 to 50 s each on 16 vCPUs, summing to 3.5 min."]}}